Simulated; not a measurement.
{"formula": "C11H9F3N4O7S", "space_group": "P-1", "property": "relaxed structure and formation energy", "method": {"name": "r²SCAN+rVV10", "program": "dft", "known_error": "On molecular and organic crystals with hydrogen in our tests, none with a Hubbard U, it put 14 formation energies 0.1 eV per atom below their measured enthalpies, and made volumes 5% too small, on average. Its competing phases and elements may have used any of our builds. Put on one zero, their energies agreed within 0.13 meV per atom in nine of ten, but about one magnetic run in fifty ended in another state."}, "notes": ["The hull is built from a list of measured and predicted phases of these elements, in the same method. Most of those were relaxed by a learned potential and then loosely by DFT, which in a few left the potential's cell as it was.", "The formation energy leaves out zero-point energy, which matters with so much hydrogen.", "The cohesive energy is relative to free atoms, and not to free molecules.", "An organic compound can lie far above the hull and still keep, since its bonds change only over high barriers.", "The groups are judged by their atoms' distances, and leave out bonds to metals.", "A label such as C1 counts that element's sites, in the structure's order.", "The formation energy is relative to graphite, H₂ molecules, O₂ molecules, N₂ molecules, orthorhombic S₈ and F₂ molecules.", "Our list of phases has no other structure of this formula, so none was compared.", "In a crystal of molecules, the gap in r²SCAN+rVV10 was typically 35 to 45% narrower than by G₀W₀ in our tests."], "values": {"formation_energy_eV_per_atom": -0.417, "energy_above_hull_meV_per_atom": 438, "cohesive_energy_eV_per_atom": 4.72, "band_gap_eV": 2.42, "gap_is_direct": false, "least_direct_gap_eV": 2.48, "density_g_per_cm3": 1.85, "volume_Å3_per_atom": 10.23, "magnetic_order": "none", "covalent_groups_of_non_metals_per_formula_unit": {"C10H9N4O4": 1, "CF3O3S": 1}, "dimensions_of_bonding": 0, "is_polar": false, "nearest_neighbours_Å": {"C–H": 1.08, "O–N": 1.22, "C–N": 1.33, "C–F": 1.34, "C–C": 1.36, "O–S": 1.45}, "neighbours": {"C1": "3 H at 1.09 Å and 1 N at 1.45 Å", "C2": "1 H at 1.08 Å and 2 N at 1.33 and 1.34 Å (N–C–N 108°)", "C3": "3 F (2 at 1.34 and 1 at 1.35 Å) and 1 S at 1.85 Å", "C4, C5 and C10": "2 C at 1.38 to 1.40 Å and 1 N at 1.42 to 1.46 Å", "C6, C8 and C9": "1 H at 1.08 Å and 2 C at 1.38 to 1.39 Å (C–C–C 118 to 120°)", "C7 and C11": "1 H at 1.08 Å, 1 C at 1.36 Å and 1 N at 1.38 Å (C–C–N 106 to 107°)", "H1, H2, H3, H4, H5, H6, H7, H8 and H9": "1 C at 1.08 to 1.09 Å", "O1, O2 and O6": "1 S at 1.45 Å", "O3, O4, O5 and O7": "1 N at 1.22 to 1.23 Å", "N1 and N2": "3 C at 1.33 to 1.45 Å", "N3 and N4": "2 O at 1.22 to 1.23 Å (124 to 125° apart) and 1 C at 1.46 Å", "S": "3 O at 1.45 Å and 1 C at 1.85 Å", "F1, F2 and F3": "1 C at 1.34 to 1.35 Å"}, "lowest_mixture_of_other_formulas": [{"formula": "NH4HF2", "space_group": "Pmna", "share_of_atoms": 0.343, "formation_energy_eV_per_atom": -1.183, "structure_is_from": "the Materials Project"}, {"formula": "CO2", "space_group": "Pa-3", "share_of_atoms": 0.236, "formation_energy_eV_per_atom": -1.384, "structure_is_from": "the Materials Project"}, {"formula": "C", "share_of_atoms": 0.193}, {"formula": "C3H3O3N3", "space_group": "C2/c", "share_of_atoms": 0.171, "formation_energy_eV_per_atom": -0.711, "structure_is_from": "the Materials Project"}, {"formula": "N2", "space_group": "P4_2/mnm", "share_of_atoms": 0.029, "formation_energy_eV_per_atom": -0.047, "structure_is_from": "the Materials Project"}, {"formula": "S", "share_of_atoms": 0.029}], "energy_above_that_mixture_meV_per_atom": 438}, "structure": {"cell": {"a": 7.867, "b": 8.287, "c": 11.464, "alpha": 76.16, "beta": 80.76, "gamma": 88.04}, "sites": [["C", "2i", 0.0316, 0.167, 0.3375], ["C", "2i", 0.1249, 0.1848, 0.1181], ["C", "2i", 0.1677, 0.7197, 0.3439], ["C", "2i", 0.2913, 0.2194, 0.9144], ["C", "2i", 0.2988, 0.36, 0.8182], ["C", "2i", 0.3119, 0.0624, 0.8912], ["C", "2i", 0.3205, 0.2563, 0.2145], ["C", "2i", 0.3306, 0.3452, 0.6991], ["C", "2i", 0.3352, 0.0445, 0.7727], ["C", "2i", 0.3453, 0.187, 0.6794], ["C", "2i", 0.3931, 0.2752, 0.0964], ["H", "2i", -0.0152, 0.2849, 0.3557], ["H", "2i", 0.0075, 0.1441, 0.097], ["H", "2i", 0.0747, 0.9059, 0.6728], ["H", "2i", 0.0966, 0.0976, 0.4108], ["H", "2i", 0.306, 0.9553, 0.9676], ["H", "2i", 0.3386, 0.4542, 0.6245], ["H", "2i", 0.3477, 0.923, 0.7527], ["H", "2i", 0.371, 0.2781, 0.2914], ["H", "2i", 0.4812, 0.6849, 0.9533], ["O", "2i", 0.0571, 0.5387, 0.2167], ["O", "2i", 0.0723, 0.8393, 0.1329], ["O", "2i", 0.2075, 0.5443, 0.9384], ["O", "2i", 0.326, 0.038, 0.5363], ["O", "2i", 0.3085, 0.6443, 0.7488], ["O", "2i", 0.3378, 0.6777, 0.1404], ["O", "2i", 0.4263, 0.2896, 0.4734], ["N", "2i", 0.1549, 0.1996, 0.2256], ["N", "2i", 0.2685, 0.2288, 0.0381], ["N", "2i", 0.2695, 0.528, 0.8373], ["N", "2i", 0.3684, 0.1703, 0.5537], ["S", "2i", 0.1576, 0.6898, 0.1904], ["F", "2i", 0.0093, 0.7412, 0.4029], ["F", "2i", 0.2381, 0.5881, 0.4114], ["F", "2i", 0.262, 0.8542, 0.3382]], "relaxed_in": "r²SCAN+rVV10", "before_relaxation": {"source": "a measured one from the Crystallography Open Database", "space_group": "P-1", "cell": {"a": 8.045, "b": 8.458, "c": 11.588, "alpha": 75.88, "beta": 81.52, "gamma": 87.52}, "sites": [["C", "2i", 0.0379, 0.1807, 0.324], ["C", "2i", 0.1308, 0.1903, 0.1079], ["C", "2i", 0.1804, 0.7275, 0.3365], ["C", "2i", 0.2925, 0.2155, 0.9075], ["C", "2i", 0.2988, 0.3505, 0.8104], ["C", "2i", 0.3095, 0.0598, 0.8875], ["C", "2i", 0.321, 0.2637, 0.2026], ["C", "2i", 0.3237, 0.3328, 0.6938], ["C", "2i", 0.3289, 0.0385, 0.7713], ["C", "2i", 0.3352, 0.1756, 0.6776], ["C", "2i", 0.3928, 0.2759, 0.088], ["H", "2i", 0.0127, 0.2836, 0.3478], ["H", "2i", 0.0286, 0.155, 0.0908], ["H", "2i", 0.0658, 0.8637, 0.6901], ["H", "2i", 0.0858, 0.1026, 0.3881], ["H", "2i", 0.3078, 0.9676, 0.9537], ["H", "2i", 0.3325, 0.4249, 0.6272], ["H", "2i", 0.3376, 0.9325, 0.7567], ["H", "2i", 0.3729, 0.2878, 0.2648], ["H", "2i", 0.4959, 0.6901, 0.9461], ["O", "2i", 0.0611, 0.5499, 0.2174], ["O", "2i", 0.0786, 0.8418, 0.1312], ["O", "2i", 0.2144, 0.5404, 0.9237], ["O", "2i", 0.3179, 0.0219, 0.5396], ["O", "2i", 0.3239, 0.6296, 0.7383], ["O", "2i", 0.3341, 0.6781, 0.1379], ["O", "2i", 0.3992, 0.2733, 0.472], ["N", "2i", 0.159, 0.21, 0.2132], ["N", "2i", 0.2711, 0.2288, 0.0298], ["N", "2i", 0.2775, 0.5191, 0.826], ["N", "2i", 0.3527, 0.1556, 0.5536], ["S", "2i", 0.1613, 0.6949, 0.1886], ["F", "2i", 0.0305, 0.7509, 0.3971], ["F", "2i", 0.2542, 0.6004, 0.4029], ["F", "2i", 0.2734, 0.8586, 0.3271]]}}, "measured": ["Measured at 100 K: a = 8.045 Å, b = 8.458 Å, c = 11.588 Å, α = 75.88°, β = 81.52° and γ = 87.52° (Sato et al., Organometallics, 2012; COD 4079549). The relaxed volume is 5.3% smaller. In the measured cell, the relaxed fractional coordinates put every atom but H within 0.27 Å of its measured place, and every H within 0.37 Å. A measured place of H is often rough, above all where it was found with X-rays, which hardly see H and put it too near the atom that it is bonded to."], "notes_on_the_results": {"notes": ["DFT reaches this structure both by itself and after a learned potential has taken the relaxation's first steps. No distortion of lower symmetry was looked for, except any that an order of spins or orbitals brings, so the crystal may be unstable against one.", "Its volume ends 5% smaller than in the measured structure from which it began. The calculation leaves out thermal and zero-point expansion.", "The strongest bonds, judged by their lengths, form separate C₁₀H₉O₄N₄ and CF₃SO₃ groups, and the shortest contact between those is H–O at 2.22 Å. That joins two of one kind of part, and not parts of different kinds. Between atoms other than H it is O–O at 2.83 Å.", "No moments survive from a start with parallel spins.", "The band gap is indirect, from the zone-boundary point k = (0.5, 0, 0.5) to the zone-boundary point k = (0, 0.5, 0.5). The least direct gap lies at a point near k = (−0.12, 0.3, 0.45). Here k is in the reciprocal axes of the conventional cell."]}, "run_times": {"relaxation_and_ground_state": ["The learned potential PET-MAD, first guess at the structure, which DFT may not use (70 atoms): 55 s on 4 vCPUs (Intel Xeon).", "r²SCAN+rVV10 single point, 2 runs (70 atoms, 18 k-points, spin-polarised): 27 to 32 s each on 16 vCPUs (Intel Xeon).", "r²SCAN+rVV10 relaxation, 4 runs (70 atoms): from 18 s (18 k-points, 2 steps) to 74 s (72 k-points, 2 steps) on 16 vCPUs (Intel Xeon), summing to 3.5 min.", "r²SCAN+rVV10 single point with band energies, 3 runs (70 atoms, 18 k-points): from 35 s (bands at 30 k-points) to 44 s (bands at 52 k-points) on 16 vCPUs (Intel Xeon), summing to 2.0 min.", "Together these used 1.8 vCPU-hours."]}}